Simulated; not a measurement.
{"formula": "Ca2Ni3PtAs4", "space_group": "P-4m2", "property": "optical response and colour of a metal", "method": {"name": "r²SCAN", "program": "dft", "known_error": "In our tests on 21 metals, its reflectance near 633 nm missed the measured one by 4 percentage points in the median, but by 19 to 28 in copper, TiN and AuAl₂, and in an earlier test by 38 in VN."}, "notes": ["The spectrum is that of independent particles, without local fields or spin–orbit coupling. The free electrons' damping isn't calculated, but taken as 0.1 eV. The transitions between bands are smeared by 0.1 eV, and their lifetimes, which would smooth peaks and dips, are left out.", "A reflectance is a flat surface's at normal incidence, and the colour is that of its mirror reflection in daylight. They and ε are means over polarisations. The film is free-standing and has that mean ε, and the sunlight is AM1.5G. The sphere is far smaller than the wavelength, and a value for a range is a mean over photon energy.", "The lowest plasmon is taken as the first energy at which ε₁ rises through zero with an ε₂ under 2, or under 5 if that zero is sharp. The strongest peak of energy loss can lie far higher. Over 8 eV ε₁ often grazes zero, so the plasmon can be many eV wide, and another zero could have counted. Its energy hasn't been tested against measurement."], "values": {"unscreened_plasma_energy_of_free_electrons_eV": 3.81, "least_unscreened_plasma_energy_over_polarisations_eV": 3.46, "polarisation_of_plasmon_and_onset": "across c", "lowest_plasmon_eV": 17.24, "interband_onset_eV": null, "reflectance_percent": {"450 nm": 36, "550 nm": 47, "633 nm": 59, "650 nm": 61}, "permittivity_at_633_nm": {"ε1": -6.6, "ε2": 11}, "interband_ε2": {"0.5 eV": 55, "0.75 eV": 57, "1 eV": 32, "1.25 eV": 31, "1.5 eV": 20, "2 eV": 10, "3 eV": 8.5, "5 eV": 7.3}, "plasmonic_quality_−ε1/ε2_at_633_nm": 0.61, "colour_CIELAB": {"L*": 75, "a*": 8, "b*": 14, "C*": 16}, "sunlight_absorbed_by_an_opaque_piece_percent": 41, "daylight_through_a_10_nm_film_percent": 45, "width_of_hyperbolic_range_eV": 0.0, "absorption_of_a_small_sphere_in_water_um2_per_um3": {"400 to 700 nm": 25, "700 to 1350 nm": 5.6}, "mean_interband_ε2_from_800_to_2500_nm": 38}, "structure": {"cell": {"a": 4.178, "c": 9.637}, "sites": [["Ca", "2g", 0, 0.5, 0.2539], ["Ni", "1a", 0, 0, 0], ["Ni", "2g", 0, 0.5, 0.6164], ["Pt", "1b", 0.5, 0.5, 0], ["As", "1c", 0.5, 0.5, 0.5], ["As", "1d", 0, 0, 0.5], ["As", "2g", 0, 0.5, 0.8567]], "relaxed_in": "r²SCAN", "starting_structure": "a calculated one from the Alexandria database"}, "ground_state": {"method": "r²SCAN", "program": "dft", "energy_above_hull_meV_per_atom": 46, "magnetic_order": "none"}, "notes_on_the_results": {"notes": ["The free electrons' plasma energy is 3.81 eV (4.0 across c and 3.5 along c). The plasmon is given for light polarised across c, where the crystal conducts best. That polarisation's ε₁ first rises through zero at 2.37 eV, but with an ε₂ of 8.1 that is too damped to count as a plasmon. The lowest zero that is sharp, or has little loss, is the plasmon at 17.24 eV.", "Up to 8 eV, the mean ε₂ of the transitions between bands has a local peak of 9.6 at 4.6 eV. For light polarised across c, the ε₂ of the transitions between bands is already over 1 at 0.3 eV, the lowest energy that is looked at, so no onset is given. A clear window, in which it stays under 1 just above the plasmon, is looked for only where the plasmon lies under 5 eV.", "At 633 nm, depending on the polarisation, it reflects 57% across c and 64% along c, a contrast of 6 points by the unrounded values.", "Between 0.5 and 5 eV, a small sphere of it in water absorbs with its most prominent peak at 2.32 eV, where its cross-section for each volume is 32 μm² per μm³ and ε is −3.0 + 6.1i for the polarisation that absorbs most. By 5 eV that cross-section has risen further, to 58. The sphere's plasmon needs ε₁ near −3.5 and a small ε₂.", "From 5.74 eV to 7.06 eV, ε₁ is negative for one polarisation and positive for another, and that is the widest of several such stretches. But to count as hyperbolic it has to be larger in size than ε₂ in both, and no such range is 0.05 eV wide. Within that stretch it comes nearest at 6.00 eV, where ε is −0.71 + 6.6i across c and 1.4 + 5.3i along c."]}, "run_times": {"this_property": ["r²SCAN single point with independent-particle optics (10 atoms, 384 k-points, 192-point k-mesh for the optics, 159 bands, k·p interpolation between the k-points): 2.3 min on 4 vCPUs (AMD EPYC)."]}}